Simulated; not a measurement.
{"material": "amorphous SiO₂/largely crystalline HfO₂ with an oxide layer of 50% Be and 50% Ho, at 10.9×10¹⁴ cations/cm²", "family": "thinner and thicker dipole layers between amorphous silica and largely crystalline hafnia", "design": {"dopant": "Ho", "codopant": "Be", "share": 50, "cations": 12}, "added_cations_1e14_per_cm2": {"Be": 5.44, "Ho": 5.44}, "method": "Learned potentials made this structure. NEP89 quenched the two films, and PET-MAD relaxed them, and then, with every mass set to 25 u, melted the middle of the stack at 5000 K, held it at 3200 K for 4.5 ps, cooled it to 1400 K in 9 ps and then to 100 K, and relaxed it. r²SCAN in our DFT code at 500 eV (PAW, Γ point, dipole correction) then relaxed it for up to 12 steps, towards 0.12 eV/Å. Atoms tagged 0 stayed where the potentials put them, and those tagged 2 moved as one body. The undoped stacks' and crystalline oxides' values were calculated beforehand in our DFT code, with the same PAW files. A threshold shift is the vacuum step of a blank, which is the same stack with a layer of HfO₂, less this stack's. The learned potential is poor for open 4f shells, so it melted Y in place of Ho, and only the DFT relaxation tells the two apart. There Ho is trivalent, with its 4f electrons held in the core, so their levels are left out of the gap. The blank's layer has as many cations as this one. What HSE06 adds to the blank is taken from a blank with eight. No cell was tested for whether bonds still join the silica to the hafnia.", "check_against_measurements": "At this dose the method failed its check. With La, Al and Y, mean shifts from the blank were 0.37 V off, where predicting no shift gives 0.29, though the three came out in the measured order. From the stack with no layer, which wasn't the check's zero, they were 0.20 V off. The measured values were interpolated or scaled from other doses, and the other elements and quantities are unchecked at this one. No measured shift was compared for Be. No measured shift was compared for Ho.", "limits": "There is no silicon channel, gate metal or fixed charge, and the layer was put at the interface by hand. The potentials have no explicit long-range electrostatics. PET-MAD's energies favour large dipoles more than r²SCAN's do, so it probably exaggerates differences between layers. The slab's free faces can set its gap. The melt's height is fixed by an assumed volume for each oxide, which the added thickness mostly repeats.", "note": "This is one small glass. Its step scatters from glass to glass by 0.6 to 1.2 V, depending on the layer, so only the mean of many is a prediction. A state's shares are as our DFT code divides it among the atoms, and another division would give other shares.", "caution": "Some of these results are doubtful; see the notes after them.", "zero_of_the_shifts": "The blank only adds HfO₂ to HfO₂, which should shift nothing, yet its vacuum step lies 0.41 ± 0.05 V from that of the stack with no layer, for an unknown cause. So the zero of these shifts is unsure by about that much, and those from the blank were mostly more negative than the measured ones. This layer's mean shift is negative from the blank and positive from the stack with no layer, so the calculation doesn't show which way it moves a threshold.", "threshold_shift_of_all_cells_V": {"mean": -0.375, "standard_error": 0.075, "cells": 128, "mean_from_the_stack_with_no_layer": 0.035}, "r2SCAN": {"vacuum_step_hafnia_less_silica_eV": -1.131, "slab_gap_eV": 4.522, "highest_filled_state_shares": {"O": 0.95, "Si": 0.0, "Hf": 0.04, "Be": 0.0, "Ho": 0.01}, "lowest_empty_state_shares": {"O": 0.39, "Si": 0.0, "Hf": 0.61, "Be": 0.0, "Ho": 0.0}, "threshold_shift_V": -0.121, "largest_force_left_eV_per_angstrom": 0.141, "dopants": {"Be": {"effective_coordination_number": 3.09, "oxygen_bond_angstrom": 1.56, "share_of_its_oxygens_on_Si": 0.5, "share_of_its_oxygens_on_Hf": 0.25}, "Ho": {"effective_coordination_number": 5.16, "oxygen_bond_angstrom": 2.234, "share_of_its_oxygens_on_Si": 0.39, "share_of_its_oxygens_on_Hf": 0.5}}, "Si_O_Si_bridges": 42, "oxygens_on_one_Si": 12, "O_O_bonds": 0}, "structure_from_the_learned_potentials": {"cell_angstrom": [10.5, 10.5, 29.0], "elements": "O O O O Si O O Si Si Si O O Si O O O O Si Si O O O O O Si Si O Si O O O O O Si Si Si O Si Si Si Si O O O O O O Si O O O O O O O O O O Si Si Si O O Si O O Si O O O Si O O O Hf O O Hf O O O Hf O O Hf O Hf Hf O O O O Hf Hf Hf O O O Hf Hf O O O O O O O Hf Hf Hf Hf O O Hf Hf O O O O Hf O O Hf Hf O Hf O Hf O O O Hf O O O O O O Hf O O O O O O O O Be Ho Ho O O O Be Be O Ho Ho O O O O Be Be O Be O O O Ho Ho", "tags": "010010111110011101101110100110101000000001110010011010100001000001101110212112121222212221121112211222222211111112221111121121121212121222221211111111111111111111111111111", "positions_angstrom": [[6.782, 2.084, 7.326], [9.376, 6.286, 10.182], [2.41, 1.189, 8.123], [6.141, 0.869, 5.086], [6.592, 7.058, 12.118], [6.708, 7.78, 6.355], [2.895, 6.806, 12.333], [9.57, 1.25, 11.655], [0.084, 5.386, 9.62], [3.695, 8.13, 12.747], [1.822, 1.286, 14.112], [4.824, 8.987, 5.207], [7.979, 6.825, 6.773], [6.135, 1.229, 9.681], [4.15, 5.81, 10.214], [7.819, 8.033, 12.811], [10.348, 5.186, 8.008], [2.963, 9.998, 10.44], [8.365, 7.422, 9.725], [9.706, 1.882, 7.729], [9.564, 0.875, 10.113], [5.244, 7.957, 12.351], [10.318, 3.992, 10.417], [5.014, 4.557, 7.523], [5.649, 0.425, 11.001], [10.426, 5.354, 6.393], [1.465, 5.712, 5.941], [0.941, 1.92, 15.33], [2.134, 9.232, 9.278], [2.702, 5.34, 8.219], [9.832, 4.55, 13.122], [10.083, 3.88, 5.836], [0.398, 2.143, 12.097], [9.359, 0.531, 8.563], [7.016, 2.098, 5.713], [4.957, 0.007, 5.814], [5.346, 5.989, 5.265], [6.513, 0.741, 8.183], [1.21, 9.049, 7.847], [5.143, 7.518, 5.874], [9.977, 2.309, 6.182], [8.83, 8.796, 10.469], [9.368, 10.368, 12.515], [6.946, 7.063, 10.496], [9.336, 6.486, 5.897], [7.905, 10.429, 8.202], [2.707, 1.104, 10.573], [2.366, 6.455, 7.092], [0.948, 1.643, 5.847], [2.776, 9.348, 12.019], [4.594, 9.847, 10.368], [7.331, 5.355, 6.962], [6.588, 5.694, 12.927], [8.602, 1.874, 5.373], [3.783, 3.374, 9.405], [1.222, 7.476, 7.637], [6.362, 3.542, 5.313], [3.753, 7.246, 6.738], [2.174, 0.802, 6.527], [2.749, 5.684, 11.155], [5.979, 4.816, 6.243], [10.334, 9.829, 8.122], [5.356, 10.391, 7.412], [4.13, 4.898, 8.84], [1.809, 9.721, 6.499], [1.425, 6.046, 10.257], [9.947, 3.547, 11.915], [3.577, 0.885, 5.707], [8.586, 2.545, 11.919], [2.51, 4.301, 11.896], [8.25, 9.319, 11.889], [8.545, 7.534, 8.092], [7.643, 5.615, 22.087], [9.465, 4.213, 20.082], [2.391, 6.734, 22.384], [4.131, 7.276, 17.922], [2.425, 1.69, 20.17], [9.393, 1.483, 22.385], [9.276, 6.923, 20.24], [7.641, 8.142, 21.895], [5.648, 0.06, 16.317], [4.141, 4.151, 23.484], [4.133, 2.894, 21.901], [5.891, 8.107, 23.847], [2.391, 1.486, 22.385], [6.944, 10.206, 11.64], [5.893, 6.733, 22.379], [4.14, 9.4, 23.482], [2.394, 5.3, 23.914], [0.52, 1.583, 18.434], [7.656, 9.722, 18.202], [0.638, 8.141, 21.898], [7.608, 8.321, 19.728], [2.211, 0.356, 18.191], [3.995, 3.026, 19.777], [5.894, 5.299, 23.907], [0.639, 2.892, 21.903], [5.914, 7.022, 19.993], [5.968, 0.484, 18.481], [5.892, 1.483, 22.384], [9.392, 2.856, 23.855], [2.389, 8.108, 23.853], [5.891, 0.047, 23.91], [2.392, 0.049, 23.911], [4.141, 0.368, 22.092], [7.641, 2.891, 21.9], [7.931, 7.046, 17.935], [9.375, 5.651, 18.637], [7.747, 3.046, 19.78], [0.655, 3.059, 19.767], [4.163, 8.372, 19.772], [5.938, 9.624, 20.05], [9.368, 9.458, 20.11], [0.641, 9.396, 23.482], [7.642, 9.396, 23.48], [9.392, 0.046, 23.912], [4.582, 4.584, 18.584], [2.365, 9.52, 19.76], [2.47, 7.071, 20.242], [9.361, 0.361, 18.674], [0.496, 6.913, 18.324], [7.642, 0.366, 22.093], [4.492, 8.875, 16.353], [5.955, 5.96, 17.77], [9.391, 8.104, 23.85], [0.65, 8.343, 19.737], [6.011, 7.535, 16.188], [7.643, 4.149, 23.48], [4.287, 9.766, 18.235], [9.39, 5.298, 23.909], [5.897, 2.014, 20.155], [0.642, 4.148, 23.487], [2.317, 4.196, 19.886], [5.89, 2.859, 23.852], [7.708, 1.736, 18.247], [0.642, 0.365, 22.092], [0.644, 5.613, 22.093], [2.39, 2.858, 23.857], [9.393, 6.732, 22.38], [4.133, 8.143, 21.898], [9.321, 1.689, 20.277], [4.14, 5.617, 22.092], [5.85, 4.726, 16.18], [3.568, 8.507, 14.347], [2.001, 2.169, 16.555], [2.574, 9.816, 16.422], [10.344, 0.761, 15.576], [3.011, 2.062, 9.21], [2.43, 5.757, 18.367], [7.038, 4.244, 14.447], [7.419, 4.666, 18.634], [4.363, 2.88, 14.131], [7.911, 9.954, 15.257], [9.398, 10.103, 15.191], [5.449, 1.917, 13.647], [6.705, 1.885, 14.546], [8.192, 7.703, 15.616], [1.525, 9.589, 14.573], [10.116, 8.72, 15.036], [0.322, 3.457, 15.316], [8.765, 5.392, 15.348], [2.528, 4.702, 16.476], [6.834, 0.53, 15.34], [1.234, 3.851, 16.672], [0.452, 9.666, 18.135], [9.909, 4.589, 14.649], [5.049, 1.33, 12.216], [0.4, 4.288, 17.984], [4.206, 1.831, 18.13], [2.904, 2.352, 12.429], [4.1, 3.269, 16.279]]}, "structure_after_r2SCAN": {"cell_angstrom": [10.5, 10.5, 29.0], "elements": "O O O O Si O O Si Si Si O O Si O O O O Si Si O O O O O Si Si O Si O O O O O Si Si Si O Si Si Si Si O O O O O O Si O O O O O O O O O O Si Si Si O O Si O O Si O O O Si O O O Hf O O Hf O O O Hf O O Hf O Hf Hf O O O O Hf Hf Hf O O O Hf Hf O O O O O O O Hf Hf Hf Hf O O Hf Hf O O O O Hf O O Hf Hf O Hf O Hf O O O Hf O O O O O O Hf O O O O O O O O Be Ho Ho O O O Be Be O Ho Ho O O O O Be Be O Be O O O Ho Ho", "tags": "010010111110011101101110100110101000000001110010011010100001000001101110212112121222212221121112211222222211111112221111121121121212121222221211111111111111111111111111111", "positions_angstrom": [[6.782, 2.084, 7.326], [9.271, 6.19, 10.173], [2.41, 1.189, 8.123], [6.141, 0.869, 5.086], [6.6, 7.096, 11.978], [6.708, 7.78, 6.355], [2.847, 6.846, 12.231], [9.456, 1.326, 11.61], [0.047, 5.399, 9.604], [3.714, 8.128, 12.563], [2.206, 1.452, 13.625], [4.824, 8.987, 5.207], [7.979, 6.825, 6.773], [6.116, 1.271, 9.645], [4.119, 5.832, 10.188], [7.819, 8.041, 12.751], [10.348, 5.186, 8.008], [2.993, 10.031, 10.348], [8.409, 7.435, 9.701], [9.706, 1.882, 7.729], [9.589, 0.864, 10.102], [5.253, 7.973, 12.181], [10.351, 4.002, 10.393], [5.014, 4.557, 7.523], [5.695, 0.342, 10.897], [10.426, 5.354, 6.393], [1.465, 5.712, 5.941], [1.211, 2.079, 14.758], [2.145, 9.239, 9.234], [2.702, 5.34, 8.219], [9.465, 4.617, 13.034], [10.083, 3.88, 5.836], [0.205, 2.232, 12.164], [9.359, 0.531, 8.563], [7.016, 2.098, 5.713], [4.957, 0.007, 5.814], [5.346, 5.989, 5.265], [6.513, 0.741, 8.183], [1.21, 9.049, 7.847], [5.143, 7.518, 5.874], [9.977, 2.309, 6.182], [9.038, 8.726, 10.482], [9.311, 10.444, 12.482], [6.938, 7.218, 10.37], [9.336, 6.486, 5.897], [7.905, 10.429, 8.202], [2.77, 1.13, 10.514], [2.366, 6.455, 7.092], [0.948, 1.643, 5.847], [2.787, 9.362, 11.883], [4.612, 9.819, 10.237], [7.331, 5.355, 6.962], [6.631, 5.675, 12.636], [8.602, 1.874, 5.373], [3.793, 3.376, 9.465], [1.222, 7.476, 7.637], [6.362, 3.542, 5.313], [3.753, 7.246, 6.738], [2.174, 0.802, 6.527], [2.665, 5.747, 11.065], [5.979, 4.816, 6.243], [10.334, 9.829, 8.122], [5.356, 10.391, 7.412], [4.13, 4.898, 8.84], [1.809, 9.721, 6.499], [1.357, 6.163, 10.172], [9.791, 3.603, 11.842], [3.577, 0.885, 5.707], [8.424, 2.611, 11.692], [2.337, 4.395, 11.805], [8.326, 9.291, 11.817], [8.545, 7.534, 8.092], [7.751, 5.76, 21.428], [9.594, 4.361, 19.295], [2.499, 6.88, 21.724], [4.194, 7.49, 17.345], [2.563, 1.836, 19.473], [9.501, 1.628, 21.726], [9.417, 7.063, 19.554], [7.749, 8.287, 21.236], [5.767, 0.21, 15.788], [4.249, 4.296, 22.824], [4.241, 3.039, 21.241], [5.999, 8.252, 23.187], [2.499, 1.631, 21.726], [7.021, 10.098, 11.393], [6.001, 6.878, 21.719], [4.248, 9.545, 22.822], [2.502, 5.446, 23.254], [0.582, 1.736, 17.77], [7.762, 9.862, 17.596], [0.746, 8.286, 21.238], [7.739, 8.458, 19.118], [2.261, 0.5, 17.638], [4.123, 3.207, 19.141], [6.002, 5.444, 23.248], [0.747, 3.037, 21.243], [6.003, 7.16, 19.367], [6.07, 0.66, 17.92], [6.0, 1.629, 21.724], [9.5, 3.001, 23.196], [2.497, 8.253, 23.194], [5.999, 0.193, 23.251], [2.5, 0.195, 23.252], [4.249, 0.514, 21.432], [7.749, 3.036, 21.24], [8.023, 7.238, 17.371], [9.497, 5.747, 17.774], [7.865, 3.22, 19.132], [0.771, 3.22, 19.092], [4.224, 8.56, 19.173], [6.048, 9.755, 19.443], [9.468, 9.621, 19.503], [0.749, 9.542, 22.823], [7.75, 9.541, 22.821], [9.5, 0.191, 23.252], [4.652, 4.798, 17.971], [2.4, 9.647, 19.178], [2.552, 7.206, 19.6], [9.446, 0.506, 18.055], [0.596, 7.052, 17.616], [7.75, 0.512, 21.434], [4.578, 9.043, 15.892], [6.06, 6.188, 17.252], [9.499, 8.25, 23.19], [0.696, 8.436, 19.084], [6.139, 7.758, 15.68], [7.751, 4.295, 22.821], [4.337, 10.02, 17.726], [9.498, 5.444, 23.25], [6.022, 2.159, 19.55], [0.75, 4.293, 22.827], [2.437, 4.348, 19.267], [5.998, 3.004, 23.192], [7.815, 1.91, 17.599], [0.75, 0.51, 21.433], [0.752, 5.759, 21.434], [2.498, 3.003, 23.198], [9.502, 6.878, 21.721], [4.241, 8.289, 21.238], [9.429, 1.852, 19.635], [4.249, 5.762, 21.433], [6.045, 4.934, 15.684], [3.596, 8.512, 14.118], [2.216, 2.371, 16.026], [2.68, 10.038, 15.897], [10.608, 0.907, 14.891], [3.02, 2.059, 9.186], [2.525, 5.91, 17.749], [7.283, 4.303, 14.111], [7.474, 4.858, 18.07], [4.765, 3.207, 13.65], [8.128, 10.171, 14.893], [9.582, 10.282, 14.487], [5.711, 2.053, 13.357], [6.97, 2.053, 14.223], [8.323, 8.03, 15.288], [1.662, 9.762, 14.079], [10.259, 8.866, 14.455], [0.584, 3.603, 14.752], [9.095, 5.486, 15.457], [2.735, 4.911, 15.841], [7.023, 0.693, 14.976], [1.516, 3.976, 16.073], [0.521, 9.8, 17.512], [10.034, 4.721, 14.49], [5.176, 1.215, 12.14], [0.651, 4.43, 17.332], [4.467, 2.083, 17.497], [3.28, 2.589, 12.114], [4.321, 3.542, 15.782]]}, "notes_on_the_results": {"known_limit": "Where our DFT code holds a lanthanide's 4f shell in the core, it uses pslibrary's PAW files with an added f projector. That projector was set by agreement with VASP, so a repeat in VASP isn't wholly independent. "}, "run_times": ["melt and quench of 2 cells with the learned potential PET-MAD, 64 runs (171 atoms): 2,297 to 5,352 s each on 4 vCPUs (AMD EPYC, Intel Xeon).", "r²SCAN relaxation in our DFT code, 128 runs (171 atoms): 134 to 730 s each on 16 vCPUs (AMD EPYC, Intel Xeon).", "HSE06 single point in our DFT code, 4 runs (171 atoms): 404 to 484 s each on 16 vCPUs (AMD EPYC)."]}